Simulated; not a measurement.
{"formula": "ScPt4", "space_group": "Imma", "property": "Bader charges", "method": {"name": "r²SCAN, with Bader's analysis of the density", "program": "our DFT code", "known_error": "In our tests on over 100 crystals, our DFT code's and VASP's mean charges of an element differed by 0.01 e in the median, and by about 0.3 e at most, in perchlorates, where our DFT code's match a calculation with all the electrons."}, "notes": ["Sites are numbered by element in the order of the structure's list, and are given only where an element's atoms differ by 0.05 e or more.", "A Bader charge is not an oxidation state: in a salt it's usually smaller, and in an alloy it also counts how the atoms share the space.", "Our own script averages the atoms' charges, and gives any maximum of the density on a bond between two like atoms of a non-metal or metalloid to those atoms.", "Electrons between the atoms, as in an electride, count as an atom's unless the density has a maximum there.", "The values leave out spin–orbit coupling."], "values": {"mean_charges_e": {"Sc": 1.74, "Pt": -0.43}, "charges_of_unlike_sites_e": {"Pt1": -0.47, "Pt2": -0.44, "Pt3": -0.41}, "mean_basin_volumes_Å3": {"Sc": 9.3, "Pt": 17.7}}, "structure": {"cell": {"a": 4.111, "b": 5.563, "c": 13.993}, "sites": [["Sc", "4e", 0, 0.25, 0.3943], ["Pt", "4a", 0, 0, 0], ["Pt", "4e", 0, 0.25, 0.5996], ["Pt", "8h", 0, 0.0061, 0.8079]], "relaxed_in": "r²SCAN", "starting_structure": "a calculated one from the Alexandria database"}, "ground_state": {"method": "r²SCAN", "program": "our DFT code", "energy_above_hull_meV_per_atom": 56, "magnetic_order": "none"}, "run_times": {"this_property": ["Our DFT code, r²SCAN single point with Bader charges (10 atoms, 576 k-points): 48 s on 4 vCPUs (Intel Xeon)."]}}